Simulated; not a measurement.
{"formula": "BaCuCrS3", "space_group": "P2_1/m", "property": "magnetic ordering temperature, exchange couplings and magnons", "method": {"name": "r²SCAN fit to collinear orders' energies, with a classical Monte Carlo", "program": "The DFT code and UppASD 6.0.2", "known_error": "On insulators in our tests, it came within a quarter of the measured ordering temperature for 8 of 17, and was mostly too high."}, "notes": ["These values belong to the calculated collinear order, which may well not be the real one, and another order would have others.", "The couplings are from the energies of collinear orders, with the relaxed crystal held. 12 runs were made, in cells of up to 24 atoms. The k-meshes have 40 to 80 points.", "The model leaves out anisotropy, which can hold a collinear order against a small gain.", "The Curie–Weiss temperature is much rougher than an ordering temperature, and can have the wrong sign where couplings compete.", "A coupling's neighbours are the number of such pairs that an atom of its first site has, on average.", "With the same couplings, quantum spins S would have mean-field and Curie–Weiss temperatures (S + 1)/S times as large as these classical ones.", "For Cr, Mn, Fe and Ni, r²SCAN's couplings are about 1.2 to 2.2 times too strong (judging by Alaei et al., arXiv:2504.15764). Classical spins order too low, which partly hides that in the temperature.", "The remaining notes are on the crystal's structure and ground state.", "r²SCAN can choose the wrong magnetic order, or give one to a crystal that really has none."], "caution": "Some of these results are doubtful; see the notes after them.", "structure": {"cell": {"a": 7.805, "b": 3.808, "c": 8.749, "beta": 108.74}, "sites": [["Ba", "2e", 0.2183, 0.25, 0.2595], ["Cu", "2e", 0.0811, 0.25, 0.5933], ["Cr", "2e", 0.6715, 0.25, 0.1483], ["S", "2e", 0.1255, 0.25, 0.8657], ["S", "2e", 0.5331, 0.25, 0.8601], ["S", "2e", 0.7617, 0.25, 0.4454]], "relaxed_in": "r²SCAN", "starting_structure": "a calculated one from the Alexandria database"}, "values": {"neel_temperature_K": null, "mean_field_temperature_K": null, "curie_weiss_temperature_K": 178, "model_keeps_the_order": false, "magnon_bandwidth_meV": null, "mean_spins_with_what_they_induce_μB": {"Cr": 3.0}, "chief_couplings": [{"pair": "Cr–Cr", "distance_Å": 3.61, "neighbours": 2, "spins": "parallel", "J_meV": 11.3}, {"pair": "Cr–Cr", "distance_Å": 3.81, "neighbours": 2, "spins": "parallel", "J_meV": 13.6}, {"pair": "Cr–Cr", "distance_Å": 6.72, "neighbours": 2, "spins": "opposed", "J_meV": 0.2}, {"pair": "Cr–Cr", "distance_Å": 6.89, "neighbours": 2, "spins": "opposed", "J_meV": -2.0}]}, "ground_state": {"method": "r²SCAN", "program": "dft", "energy_above_hull_meV_per_atom": 9, "magnetic_order": "antiferromagnetic"}, "notes_on_the_results": {"notes": ["They are fitted to E = −Σ J e·e over pairs of unit vectors, so a positive J favours parallel spins. There are 4 couplings, out to 6.9 Å, which take in those of longer bonds. The fit has no separate term for one bond within that reach, at 6.49 Å, so its coupling is either missing or taken in by others. The fit misses the energies by 0.16 meV per spin, where those energies span 40 meV per spin.", "All of one atom's couplings add up to: Cr +53.5 meV. In such a sum each counts as positive where it favours this order. In the model, parallel spins lie 3.7 meV per spin above this order, with the structure held.", "Cooled in UppASD, the model ends in another collinear order, 0.40 meV per spin below this order. That gain is 1.5% of the cooled state's energy. In that state the Cr–Cr pairs at 6.72 Å that are opposed in this order have a mean cosine of +1.00.", "In a classical Monte Carlo (UppASD) the cooled state orders at 93 K, against 210 K in mean field. Since that state isn't the collinear order that was calculated, neither of its temperatures is given as a value. In one direction its order has next to no stiffness, since its layers or chains are hardly coupled or since couplings cancel, and a lone layer or chain of such spins never quite orders. So the Monte Carlo's figure is only an estimate: the temperature at which the order spreads across the finite sample that was simulated, or across one of its layers. Whether and where the real crystal orders would depend on its anisotropy and on quantum fluctuations, which are left out.", "The remaining notes are on the crystal's structure and ground state.", "Without a U, the gap in r²SCAN of a compound with moments on an open d shell can be several times too narrow."]}, "run_times": {"this_property": ["r²SCAN single point, 10 runs (24 atoms, spin-polarised): from 9 s to 27 s (both of those: 40 k-points) on 16 vCPUs (AMD EPYC), summing to 3.0 min.", "r²SCAN single point, 2 runs (12 atoms, 80 k-points, spin-polarised): 25 to 31 s each on 4 vCPUs (AMD EPYC).", "UppASD, classical Heisenberg Monte Carlo temperature scan with the model's ground state (4 spins and 16 couplings per cell, supercells of some thousands of spins): 45 s on 16 vCPUs (AMD EPYC).", "Together these used 64 vCPU-minutes."]}}